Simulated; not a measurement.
{"formula": "Ag8Ga2Al3", "space_group": "C2/m", "property": "orbital make-up of the electronic states", "method": {"name": "r²SCAN, with Löwdin's projections of the states", "program": "our DFT code", "known_error": "In our tests on 61 crystals, our DFT code and VASP agreed within 0.05 eV on a centre and 1 point on a share nine times in ten, but another choice of orbitals often changes a share by 10 to 60% of itself, and typically moves a centre by 0.1 eV, or by 0.3 for an early metal's d and 0.7 for a metal's p."}, "notes": ["Our DFT code projects the states on free atoms' orbitals, made orthogonal by Löwdin's method, and our own script averages over energy, so counts and shares are approximate.", "A shell's centre is the mean energy of the middle 80% of its filled states, over all its element's atoms, and its marks are the means around their 10% and 90% points. Its count includes its share of the bonds, so a formally empty shell has one too.", "Energies are from the Fermi level, and states are counted down to −12 eV, or −17 for Ga 4s, Ga 4p and Al 3p. A shell may have gaps between its marks, so its centre is a mean and needn't be a level. Weight in a distant band can pull a mark far out, and the centre too.", "Densities of states are of both spins, and are converged to about 5%, except beside narrow peaks and in dips. Those at the Fermi level are averaged over about 0.1 eV, so beside a steep edge they take in its tail.", "The rest of the states lies in shells that aren't named, such as most elements' outer s, or in no orbital, as between the atoms. Most metals' empty p shells aren't projected on, so their neighbours' counts and shares take in part of that weight."], "values": {"filled_shells": {"Ag 4d": {"electrons_per_atom": 9.8, "centre_eV": -5.32, "lower_mark_eV": -6.5, "upper_mark_eV": -4.1}, "Ga 4s": {"electrons_per_atom": 1.3, "centre_eV": -6.89, "lower_mark_eV": -9.7, "upper_mark_eV": -1.8}, "Ga 4p": {"electrons_per_atom": 2.6, "centre_eV": -3.46, "lower_mark_eV": -7.2, "upper_mark_eV": -0.6}, "Al 3p": {"electrons_per_atom": 2.4, "centre_eV": -4.05, "lower_mark_eV": -8.2, "upper_mark_eV": -0.8}}, "states_at_the_fermi_level_per_eV_per_atom": 0.25, "mean_states_per_eV_per_atom_in_ranges_from_the_fermi_level": {"−1.5 to 0 eV": 0.28, "−0.3 to 0 eV": 0.26, "0 to 0.3 eV": 0.26, "0 to 1.5 eV": 0.25}, "shares_at_the_fermi_level_percent": {"Al 3p": 27, "Ga 4p": 23, "Ag 4d": 11, "Ga 4s": 4, "the rest": 36}, "states_at_the_fermi_level_per_eV_per_atom_of_its_element": {"Ag 4d": 0.044, "Ga 4s": 0.067, "Ga 4p": 0.37, "Al 3p": 0.29}}, "structure": {"cell": {"a": 11.495, "b": 7.604, "c": 5.301, "beta": 98.23}, "sites": [["Ag", "4i", 0.1907, 0, 0.3032], ["Ag", "4i", 0.409, 0, 0.6299], ["Ag", "8j", 0.12, 0.3121, 0.9155], ["Ga", "4i", 0.2043, 0, 0.7927], ["Al", "2a", 0, 0, 0], ["Al", "4h", 0, 0.1768, 0.5]], "relaxed_in": "r²SCAN", "starting_structure": "a calculated one from the Alexandria database"}, "ground_state": {"method": "r²SCAN", "program": "our DFT code", "energy_above_hull_meV_per_atom": 81, "magnetic_order": "none"}, "notes_on_the_results": {"notes": ["Within 1.5 eV of the Fermi level the density of states, per eV and atom and averaged over about 0.1 eV, is highest (0.34) at the lower end of that range. Within 1.5 eV of the Fermi level it is lowest (0.22) at +0.50 eV."]}, "run_times": {"this_property": ["Our DFT code, r²SCAN single point with density of states (13 atoms, 252 k-points, 1,573-point k-mesh for the density of states): 32 s on 16 vCPUs (AMD EPYC)."]}}